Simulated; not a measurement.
{"formula": "BaTi4O9", "space_group": "Pmmn", "property": "the electronic and static permittivities, Born charges and optical vibrations at Γ", "method": {"name": "the dielectric response, starting from the crystal as relaxed in HSEsol", "program": "our DFT code", "run_in": "HSEsol", "as_run": ["Our DFT code calculated the response to a field and the vibrations at Γ by perturbation theory in HSEsol, for the relaxed crystal. The force constants come from a coarser k-mesh than usual, and are corrected by the change that r²SCAN shows between the two."], "by_quantity": ["birefringence: HSEsol, of the electrons alone, at long wavelengths; in size", "refractive index: HSEsol, of the electrons alone, at long wavelengths"], "in_general": "Perturbation theory gives the electronic permittivity and, except in most magnets, the Born charges. Where it can't take the ground state's functional, another stands in. Harmonic vibrations give the ions' part. Against measurements, r²SCAN's electronic permittivity was typically 5% off (HSE06's 2%), at worst 31% high or 66% low, and the top frequency 3%. Across 120 crystals, r²SCAN's static permittivity was typically 4% off below 20, and 21% above. Our DFT code gives the electrons' response and force constants. A repeat uses VASP. Our own scripts take slopes where runs give only forces or Berry phases, impose symmetry and sum rules, find the modes, and apply Gonze and Lee's formulas.", "caveats": ["Those differ slightly, which adds to the error of any difference between the runs, and can by itself fail a check."]}, "notes": ["Our DFT code calculated the response to a field and the vibrations at Γ by perturbation theory in HSEsol, for the relaxed crystal. The force constants come from a coarser k-mesh than usual, and are corrected by the change that r²SCAN shows between the two."], "values": {"electronic_permittivity": 4.77, "static_permittivity": 42.3, "refractive_index": 2.184, "birefringence": 0.062, "lowest_optical_vibration_at_Γ_in_cm⁻¹": 48, "highest_vibration_at_Γ_without_the_longitudinal_shift_in_cm⁻¹": 918, "highest_vibration_at_Γ_with_the_longitudinal_shift_in_cm⁻¹": 990}, "structure": {"origin_choice": 2, "cell": {"a": 3.749, "b": 14.431, "c": 6.25}, "sites": [["Ba", "2a", 0.25, 0.25, 0.2138], ["Ti", "4e", 0.25, 0.5379, 0.6942], ["Ti", "4e", 0.25, 0.6284, 0.2471], ["O", "2b", 0.25, 0.75, 0.1594], ["O", "4e", 0.25, 0.0099, 0.3494], ["O", "4e", 0.25, 0.0991, 0.7592], ["O", "4e", 0.25, 0.5954, 0.9378], ["O", "4e", 0.25, 0.6512, 0.5432]], "relaxed_in": "HSEsol", "starting_structure": "a calculated one from the Materials Project"}, "notes_on_the_results": {"notes": ["Electronic permittivity ε∞, with the ions held: 4.75 along a, 4.65 along b and 4.92 along c, with a mean of 4.77. Well below the gap and above the vibrations, the mean gives a refractive index of 2.184, and the birefringence is 0.062.", "Born charges in e, as means over directions, with their range over an element's sites: Ba +2.90, Ti +4.99 to +6.20, O −3.12 to −2.66.", "Static permittivity, with the ions free and the cell held: 49.1 along a, 35.9 along b and 41.9 along c, with a mean of 42.3. Of the 37.5 that the ions add to the mean, 5.19 comes from the vibration at 67 cm⁻¹ (kinetic energy 69% Ba, 18% O and 13% Ti), 4.62 from that at 58 cm⁻¹ (70% Ba, 16% O and 14% Ti) and 4.54 from that at 284 cm⁻¹ (52% O and 47% Ti). The lowest vibration that adds 0.1 or more is at 56 cm⁻¹ (39% O, 38% Ti and 22% Ba), and adds 2.95. The polar vibrations' mean frequency, weighted by what each adds and taken over inverse squares, is 94 cm⁻¹.", "Optical vibrations at Γ, without the longitudinal shift, run from 48 to 918 cm⁻¹, and number 81. The lowest one's kinetic energy is 99% Ba, and the highest one's 89% O and 11% Ti. With the field that a long polar wave brings, the highest frequency in any direction is 990 cm⁻¹, and that vibration's kinetic energy is 80% O and 20% Ti."]}, "run_times": {"this_calculation": ["Our DFT code, HSEsol DFPT Γ-point phonons with their ground state (28 atoms, 18 k-points): 21 min on 32 vCPUs (AMD EPYC).", "Our DFT code, r²SCAN DFPT Γ-point phonons with their ground state, 2 runs (28 atoms): 38 s (24 k-points) and 41 s (18 k-points) on 16 vCPUs (AMD EPYC).", "Our DFT code, HSEsol single point (28 atoms, 8 k-points): 49 s on 16 vCPUs (AMD EPYC).", "Our DFT code, HSEsol DFPT permittivity and Born charges with their ground state (28 atoms, 8 k-points): 15 min on 16 vCPUs (AMD EPYC).", "Our DFT code, HSEsol DFPT permittivity and Born charges with their ground state (28 atoms, 30 k-points): 8.7 min on 32 vCPUs (AMD EPYC).", "Our DFT code, r²SCAN DFPT permittivity and Born charges with their ground state (28 atoms, 8 k-points): 96 s on 16 vCPUs (AMD EPYC).", "Our DFT code, r²SCAN DFPT permittivity and Born charges with their ground state (28 atoms, 24 k-points, further k-points of its own for the field's response): 33 s on 16 vCPUs (Intel Xeon).", "Together these used 21 vCPU-hours."]}}